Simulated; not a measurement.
{"formula": "La12Cu5Bi", "space_group": "Immm", "property": "plasma frequency and Fermi velocity", "method": {"name": "r²SCAN", "program": "The DFT code and BoltzTraP2 26.3.1", "known_error": "In our tests on 28 metals, its plasma frequencies missed the measured ones by 13% in the median and were mostly too high, most of all in the magnets Fe and FeSn, at 1.7 and 2.6 times the measured."}, "notes": ["BoltzTraP2 interpolated the bands from 1245 irreducible k-points. The sums over the Fermi surface are at 300 K, without spin–orbit coupling. The plasma frequency is Drude's, unscreened. All electrons are taken to have one mean free path λ, which isn't calculated. Correlations that make electrons heavier are left out."], "values": {"plasma_frequency_eV": 1.69, "rms_fermi_velocity_1e5_m_per_s": 2.0, "resistivity_times_mean_free_path_1e-16_ohm_m2": 36.9, "lowest_plasma_frequency_eV": 1.65, "highest_plasma_frequency_eV": 1.75, "resistivity_times_mean_free_path_along_best_axis_1e-16_ohm_m2": 35.8, "resistivity_times_mean_free_path_along_worst_axis_1e-16_ohm_m2": 37.5}, "structure": {"cell": {"a": 9.36, "b": 10.269, "c": 11.299}, "sites": [["La", "8l", 0, 0.1913, 0.2097], ["La", "8m", 0.3055, 0, 0.3202], ["La", "8n", 0.2895, 0.18, 0], ["Cu", "2a", 0, 0, 0], ["Cu", "4g", 0, 0.3657, 0], ["Cu", "4j", 0.5, 0, 0.1145], ["Bi", "2c", 0.5, 0.5, 0]], "relaxed_in": "r²SCAN", "starting_structure": "a calculated one from the Alexandria database"}, "ground_state": {"method": "r²SCAN", "program": "dft", "energy_above_hull_meV_per_atom": 48, "magnetic_order": "none"}, "notes_on_the_results": {"notes": ["The plasma frequency is 1.75 eV along a, 1.68 along b and 1.65 along c, with a root mean square of 1.69. On their own k-mesh, these sums have 0.83 states per eV and atom at the Fermi level.", "The resistivity times λ is 35.8 × 10⁻¹⁶ Ω m² along a, 37.5 along b and 37.5 along c, with a harmonic mean of 36.9."]}, "run_times": {"this_property": ["r²SCAN single point with band energies, 10 runs (18 atoms, 96 k-points): from 49 s (bands at 30 k-points) to 3.0 min (bands at 476 k-points) on 16 vCPUs, summing to 18 min.", "BoltzTraP2, band interpolation and Boltzmann transport, 5 runs (18 atoms, 15 bands): from 4 s (74 irreducible k-points) to 13 s (1,245 irreducible k-points) on 4 vCPUs (Intel Xeon), summing to 35 s.", "Together these used 4.9 vCPU-hours."]}}